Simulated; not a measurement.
{"formula": "Nb2Mn4Al3C3", "space_group": "C2/c", "property": "magnetic ground state among collinear orders", "method": {"name": "r²SCAN", "program": "dft", "known_error": "On metals of V to Ni other than oxides and halides in our tests, it told rightly whether a magnet has a net moment or is an antiferromagnet in 82 of 96, made strong magnets' net moments 14% too large on average, and gave moments to 13 of 22 that have no magnetic order. Its competing phases and elements may have used any of our builds. Put on one zero, their energies agreed within 0.13 meV per atom in nine of ten, but about one magnetic run in fifty ended in another state."}, "notes": ["The moments are spins alone, and a site's is that within a sphere whose radius is about 0.4 of its atom's shortest bond.", "A label such as Mn1 counts that element's sites, in the structure's order.", "Plain r²SCAN's moments in the antiferromagnetic metals that we tested were about right where the measured ones are large, but 1 to 2 μB too high where those are about 2 μB or less. Plain r²SCAN also gives moments, small or large, to many metals that have no magnetic order."], "caution": "Some of these results are doubtful; see the notes after them.", "values": {"magnetic_order": "antiferromagnetic", "kind_of_order_is_decided_in_this_method": true, "net_moment_μB_per_formula_unit": 0.0, "site_moments_μB": {"Mn1": [2.16, -2.16], "Mn2": [2.19, -2.19], "C2": [0.08, -0.08]}, "list_of_orders": [{"order": "spins opposed in half of the Mn1–Mn2 pairs at 2.65 Å, all of the Mn2–Mn2 pairs at 2.66 Å, half of the Mn1–Mn1 pairs at 2.66 Å and all of the Mn1–Mn2 pairs at 4.26 Å", "energy_meV_per_magnetic_atom": -31}, {"order": "the ground state's order (spins opposed in all of the Mn1–Mn2 pairs at 2.65 Å, none of the Mn2–Mn2 pairs at 2.66 Å, all of the Mn1–Mn1 pairs at 2.66 Å and all of the Mn1–Mn2 pairs at 4.26 Å)", "energy_meV_per_magnetic_atom": -29}, {"order": "spins opposed in all of the Mn1–Mn2 pairs at 2.65 Å, none of the Mn2–Mn2 pairs at 2.66 Å, none of the Mn1–Mn1 pairs at 2.66 Å and all of the Mn1–Mn2 pairs at 4.26 Å", "energy_meV_per_magnetic_atom": -15.0}, {"order": "parallel spins", "energy_meV_per_magnetic_atom": 0}]}, "structure": {"cell": {"a": 8.935, "b": 5.15, "c": 12.868, "beta": 103.29}, "sites": [["Nb", "8f", 0.0462, 0.0875, 0.8905], ["Mn", "8f", 0.11, 0.4105, 0.0787], ["Mn", "8f", 0.2243, 0.4127, 0.4207], ["Al", "4e", 0, 0.4332, 0.25], ["Al", "8f", 0.2402, 0.1529, 0.2496], ["C", "4c", 0.25, 0.25, 0], ["C", "8f", 0.0829, 0.2493, 0.5002]], "relaxed_in": "r²SCAN", "starting_structure": "a calculated one from the Open Quantum Materials Database"}, "ground_state": {"method": "r²SCAN", "program": "dft", "energy_above_hull_meV_per_atom": 52}, "notes_on_the_results": {"notes": ["By their coarse meshes of k-points, the list's energies can be several meV off.", "Spins are parallel out to 2.60 Å, and opposed in all of the Mn1–Mn2 pairs at 2.64 Å and in all of the Mn1–Mn1 pairs at 2.64 Å. The spins form alternating (100) layers, 1.2 to 1.9 Å apart.", "This is the lowest state found from 59 collinear starts. The list's distances and energies, per Mn, are from rougher runs with fewer k-points, on the structure relaxed from parallel spins. With the two compared states relaxed and with the full k-points, this state lies 38 meV per Mn below parallel spins. The order that is lowest in the list ends 0.3 meV per Mn above this one. The list leaves out further states, from −12.1 up.", "By our own fit to the orders' energies, the couplings compete. So a non-collinear order, which this search leaves out, may be lower."]}}